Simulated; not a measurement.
{"formula": "SnO", "space_group": "P4/nmm", "property": "point defect", "of": {"defect": "In on Sn's site"}, "method": {"name": "r²SCAN+rVV10 supercell at one k-point, searched from several starting structures in PBEsol, corrected for its size, and set against HSE06's band edges, with the energies of the states that are stable or nearly so from a larger supercell of 100 atoms", "program": "VASP 6.6.1, with our DFT code for the band edges and the permittivity, and pydefect 0.10.1 for the correction", "known_error": "Twenty donors' levels were 0.15 eV from measured ones on average, but the seven deeper than 0.1 eV were 0.4 off and the worst 1.4; formation energies were 0.5 eV off for Schottky and Frenkel pairs, nearly all in halides, and a like calculation of neutral oxygen vacancies was 0.8 eV off; those tests had no larger supercell and no host whose gap r²SCAN closes."}, "notes": ["Charges from +1 to −1 were calculated, in a supercell of 48 atoms whose images lie 9.7 Å apart. There, at one mean-value k-point, away from Γ, VASP relaxed six defect structures with PBEsol, and then, with r²SCAN+rVV10, the best at each charge that the defect held. A relaxation stops, often at its first step in the second functional, once it is predicted to gain under 4 meV more in the first or 8 meV in the second, and that gain is counted. One that runs out of steps may have up to 50 meV left. The size correction (after Kumagai and Oba) uses a static permittivity of 12 to 22 by axis, from our DFT code's perturbation theory with r²SCAN. That functional gives this crystal next to no gap, so the permittivity is a rough one, from a coarse k-mesh that avoids the points of high symmetry.", "O₂ is taken as no richer than at 1000 K and 1 bar, and all else is at 0 K.", "The values leave out spin–orbit coupling."], "caution": "Some of these results are doubtful; see the notes after them.", "values": {"host_band_gap_eV": 0.27, "stable_charges": [0, -1], "transition_levels": [{"charges": "0/-1", "above_valence_band_eV": 0.11, "below_conduction_band_eV": 0.16, "kind": "shallow acceptor"}], "formation_energy_with_fermi_level_at_valence_band_top_eV": {"0": 0.54, "-1": 0.65}, "formation_energy_with_fermi_level_in_mid_gap_eV": 0.51, "growth_for_these_energies": {"favours_the_defect": "most", "chemical_potentials_from_elements_at_0_K_eV": {"In": -0.38, "Sn": 0.0}, "in_equilibrium_with": ["the phases into which the crystal would decompose, in its place", "elemental Sn", "solid In₂O₃ from the Materials Project"]}}, "structure": {"origin_choice": 2, "cell": {"a": 3.794, "c": 4.767}, "sites": [["Sn", "2c", 0.25, 0.25, 0.2403], ["O", "2a", 0.75, 0.25, 0]], "relaxed_in": "r²SCAN+rVV10", "starting_structure": "a measured one from the Crystallography Open Database"}, "ground_state": {"method": "r²SCAN+rVV10", "program": "our DFT code", "energy_above_hull_meV_per_atom": 39, "magnetic_order": "none"}, "notes_on_the_results": {"notes": ["Aligned by the mean electrostatic potential, HSE06's valence-band top lies 0.16 eV below r²SCAN+rVV10's, and its conduction-band bottom 0.09 eV above r²SCAN+rVV10's, whose gap is 0.02 eV with the supercell's settings. Since its bands meet or nearly do, r²SCAN+rVV10's edges needn't be the same states as HSE06's, so whatever rests on them is rough. Unless it is said below, a deep level stays put while those edges move, so its depth changes by that edge's shift.", "With r²SCAN+rVV10, VASP also relaxed the states that are stable or nearly so in a larger supercell, of 100 atoms whose images lie 12.3 Å apart, and corrected them likewise. That changed their energies by +0.22 eV at +1, +0.09 eV at 0 and −0.02 eV at −1. The results include those changes, while the structures and any other state's energy are the first cell's. Counting from the valence-band top, the first cell alone gave (0/−1) shallow, about 0.11 eV from the valence-band top by a hydrogen-like model.", "The level (0/−1) is shallow: no deeper state of its hole was found by a search that began in PBEsol, and a hydrogen-like model with a calculated band mass of 2.6 free-electron masses binds it by roughly 0.11 eV.", "At a charge of −1, it has 4 O at 2.36 Å, where Sn had 4 O at 2.22 Å.", "These energies put the crystal 39 meV per atom above its competing phases of other formulas, so it is taken as level with them, which narrows the chemical potentials' range or fixes them.", "With the Fermi level at the valence-band top, the formation energy is 0.96 eV at a charge of +1. By these runs that charge is never stable, and in a larger cell the defect may not keep it.", "With so narrow a gap in r²SCAN the bands are far from parabolic, so the band mass is rough, and so is a shallow level's depth. Only the nearest neighbours are listed, so longer bonds may be left out.", "The remaining notes are on the crystal's structure and ground state.", "Only estimates put some other structures of this formula higher, so one may still be lower. They rest partly on a stored DFT result in our DFT code's r²SCAN+rVV10, and partly on structures that a learned potential relaxed, and DFT didn't.", "The ground state's bands, in r²SCAN+rVV10, touch or overlap only slightly, and that functional can close a real gap."]}, "run_times": {"this_property": ["Our DFT code, r²SCAN single point, 2 runs (4 atoms): 3 s (150 k-points) and 3 s (588 k-points) on 4 vCPUs (AMD EPYC).", "Our DFT code, r²SCAN single point with band energies, 3 runs (4 atoms): from 3 s (320 k-points, bands at 12 k-points) to 4 s (320 k-points, bands at 175 k-points) on 4 vCPUs (AMD EPYC), summing to 10 s.", "Our DFT code, r²SCAN single point with band energies (4 atoms, 320 k-points, bands at 899 k-points): 4 s on 16 vCPUs (AMD EPYC).", "Our DFT code, HSE06 single point with band energies (4 atoms, 216 k-points, bands at 1 k-point): 10 s on 16 vCPUs (AMD EPYC).", "Our DFT code, r²SCAN DFPT permittivity and Born charges with their ground state (4 atoms, 108 k-points): 29 s on 4 vCPUs (AMD EPYC).", "Our DFT code, r²SCAN DFPT Γ-point phonons with their ground state (4 atoms, 108 k-points): 23 s on 4 vCPUs (AMD EPYC).", "pydefect, finite-size charge corrections, 8 runs: 2 to 3 s each on 4 vCPUs (AMD EPYC), summing to 17 s.", "Its runs, timed or not, include those on the perfect crystal, and any on an element, but not those behind its hull of competing phases."]}}